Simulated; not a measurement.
{"formula": "Rb2CaVCl6", "space_group": "Fm-3m", "property": "Bader charges", "method": {"name": "r²SCAN+U+rVV10 (U = 1 eV on V), with Bader's analysis of the density", "program": "our DFT code", "known_error": "In our tests on over 100 crystals, our DFT code's and VASP's mean charges of an element differed by 0.01 e in the median, and by about 0.3 e at most, in perchlorates, where our DFT code's match a calculation with all the electrons."}, "notes": ["A Bader charge is not an oxidation state: in a salt it's usually smaller, and in an alloy it also counts how the atoms share the space.", "Our own script averages the atoms' charges, and gives any maximum of the density on a bond between two like atoms of a non-metal or metalloid to those atoms.", "The remaining notes are on the crystal's structure and ground state.", "In our tests on five chlorides and bromides, the gap in r²SCAN with a U was up to 1.5 eV too narrow.", "r²SCAN+U+rVV10 can choose the wrong magnetic order, or give one to a crystal that really has none."], "structure": {"cell": {"a": 10.278}, "sites": [["Rb", "8c", 0.25, 0.25, 0.25], ["Ca", "4a", 0, 0, 0], ["V", "4b", 0.5, 0.5, 0.5], ["Cl", "24e", 0.259, 0, 0]], "relaxed_in": "r²SCAN+U+rVV10 (U = 1 eV on V)", "starting_structure": "a calculated one from the Alexandria database"}, "values": {"mean_charges_e": {"Rb": 0.89, "Ca": 1.58, "V": 1.46, "Cl": -0.8}, "mean_basin_volumes_Å3": {"Rb": 29.0, "Ca": 12.4, "V": 11.1, "Cl": 31.6}}, "ground_state": {"method": "r²SCAN+U+rVV10", "program": "our DFT code", "energy_above_hull_meV_per_atom": 20, "magnetic_order": "antiferromagnetic"}, "run_times": {"this_property": ["Our DFT code, r²SCAN+U+rVV10 single point with Bader charges (20 atoms, 108 k-points, spin-polarised): 47 s on 16 vCPUs (Intel Xeon)."]}}